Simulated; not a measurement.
{"formula": "Fe3Si", "space_group": "P4/mmm", "property": "relaxed structure and formation energy", "method": {"name": "r²SCAN", "program": "dft", "known_error": "On magnetic metals in our tests, it missed measured formation enthalpies by 0.08 eV per atom and volumes by 2% on average. Its competing phases and elements may have used any of our builds. Put on one zero, their energies agreed within 0.13 meV per atom in nine of ten, but about one magnetic run in fifty ended in another state."}, "notes": ["A learned potential took the relaxation's first steps, and DFT finished it. No distortion of lower symmetry was looked for, except any that an order of spins or orbitals brings, so the crystal may be unstable against one.", "The hull is built from a list of measured and predicted phases of these elements, in the same method. Most of those were relaxed by a learned potential and then loosely by DFT, which in a few left the potential's cell as it was.", "In our tests the cohesive energies of 22 transition metals missed by 0.4 eV per atom on average, and a compound carries its elements' errors in proportion.", "The states at the Fermi level are averaged over about 0.1 eV.", "A label such as Fe1 counts that element's sites, in the structure's order.", "The formation energy is relative to ferromagnetic bcc Fe and diamond Si.", "r²SCAN puts the magnetic metals Cr, Fe and Co too low in energy beside many of their compounds, so one that has been made can seem unstable, most of all where that element is among its competing phases. In our tests, the formation energies of CoSb, Co₂P, Zr₂Co, HfCo₂, FeGe, FeSi and Cr₃Si lay about 0.1 to 0.2 eV per atom above measured ones, but those of Pt's alloys with Cr or Fe (CrPt₃, FePt, FePt₃ and Fe₃Pt) lay about as far below.", "r²SCAN can give a metal moments that are too large, or that the real one lacks, and can choose the wrong order."], "caution": "Some of these results are doubtful; see the notes after them.", "values": {"formation_energy_eV_per_atom": -0.14, "energy_above_hull_meV_per_atom": 78, "cohesive_energy_eV_per_atom": 4.81, "band_gap_eV": 0.0, "states_at_fermi_level_per_eV_per_atom": 0.49, "unenhanced_sommerfeld_coefficient_mJ_per_K2_per_mol_of_atoms": 1.17, "density_g_per_cm3": 7.07, "volume_Å3_per_atom": 11.48, "magnetic_order": "ferromagnetic", "kind_of_order_is_decided_in_this_method": true, "net_moment_μB_per_formula_unit": 7.14, "dimensions_of_bonding": 3, "is_polar": false, "nearest_neighbours_Å": {"Fe–Si": 2.44, "Fe–Fe": 2.47}, "neighbours": {"Fe1": "8 Fe at 2.51 Å and 2 Si at 2.59 Å", "Fe2": "4 Si at 2.44 Å and 6 Fe (1 at 2.47, 4 at 2.51 and 1 at 2.71 Å)", "Si": "10 Fe (8 at 2.44 and 2 at 2.59 Å)"}, "shortest_distances_of_other_pairs_Å": {"Si–Si": 2.98}, "lowest_mixture_of_other_formulas": [{"formula": "Fe5Si", "space_group": "P-3m1", "share_of_atoms": 0.6, "formation_energy_eV_per_atom": -0.156, "structure_is_from": "Alexandria"}, {"formula": "Fe5Si3", "space_group": "P6_3/mcm", "share_of_atoms": 0.4, "formation_energy_eV_per_atom": -0.239, "structure_is_from": "the Materials Project"}], "energy_above_that_mixture_meV_per_atom": 50}, "measured": ["Measured on Fe3Si (Fm-3m): band gap 0 eV (metallic, no gap).", "Measured on Fe3Si (Fm-3m): density 7.24 g/cm³ (X-ray).", "Measured on Fe3Si (cubic, Fm-3m): density 7.23 g/cm³.", "Measured on Fe3Si (Fm-3m): density 7.191 g/cm³ (single crystal, 293 K).", "Measured on Fe3Si (Fm-3m): formation enthalpy -93.8 kJ/mol (298 K).", "Measured on Fe3Si (Fm-3m): formation enthalpy -103.2 kJ/mol (298 K, calorimetry by Sommer).", "Measured on Fe3Si (D0_3, Fm-3m): saturation moment per atom 1.15 μB (polycrystal, 300 K, MPMS magnetometry).", "Measured on Fe3Si (DO3, Fm-3m): saturation moment per atom 1.2 μB (extrapolated to 0 K).", "Measured on Fe3Si (Fm-3m): volume 11.24 Å³/atom (diffraction)."], "structure": {"cell": {"a": 2.978, "c": 5.179}, "sites": [["Fe", "1a", 0, 0, 0], ["Fe", "2h", 0.5, 0.5, 0.262], ["Si", "1b", 0, 0, 0.5]], "relaxed_in": "r²SCAN", "before_relaxation": {"source": "a calculated one from the Materials Project", "space_group": "P4/mmm", "cell": {"a": 2.836, "c": 5.507}, "sites": [["Fe", "1a", 0, 0, 0], ["Fe", "2h", 0.5, 0.5, 0.2578], ["Si", "1b", 0, 0, 0.5]]}}, "notes_on_the_results": {"notes": ["The crystal lies 78 meV per atom above another structure of this formula, one from our own calculations in space group Pm-3n. That structure has a formation energy of −0.217 eV per atom and 11.7 Å³ per atom, and is listed with 8 atoms in its primitive cell. On its own mesh of k-points, that structure's gap is zero in r²SCAN.", "Another structure of this formula, a measured one (COD 9015475) in space group Fm-3m, lies 63 meV per atom below the crystal."]}, "run_times": {"relaxation_and_ground_state": ["The learned potential PET-OMat, first guess at the structure, which DFT may not use (4 atoms): 9 s on 4 vCPUs (Intel Xeon).", "r²SCAN single point, 24 runs: from 7 s (4 atoms, 192 k-points, spin-polarised) to 30 s (8 atoms, 484 k-points, spin-polarised, light settings) on 4 vCPUs (Intel Xeon), summing to 6.4 min.", "r²SCAN single point, 3 runs (spin-polarised, light settings): from 6 s (8 atoms, 512 k-points) to 12 s (16 atoms, 256 k-points) on 16 vCPUs (Intel Xeon), summing to 28 s.", "r²SCAN relaxation (4 atoms, 968 k-points, spin-polarised, 7 steps): 17 s on 4 vCPUs (Intel Xeon).", "r²SCAN relaxation, 5 runs (spin-polarised): from 11 s (4 atoms, 4,356 k-points, 5 steps) to 23 s (8 atoms, 400 k-points, 8 steps) on 16 vCPUs, summing to 74 s.", "r²SCAN single point (4 atoms, 810 k-points, spin-polarised, light settings): 27 s on 4 vCPUs (Intel Xeon).", "r²SCAN single point with band energies (4 atoms, 4,356 k-points, bands at 403 k-points, spin-polarised): 14 s on 16 vCPUs (Intel Xeon).", "Together these used 60 vCPU-minutes."]}}